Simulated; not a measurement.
{"formula": "Hg(OH)F", "space_group": "P2_12_12_1", "property": "dielectric response", "method": {"name": "r²SCAN perturbation theory, at 0 K", "program": "dft"}, "notes": ["Any group that turns in the real crystal, and would add to the static permittivity, is held here in one orientation.", "The indices and the reflectance, at normal incidence, hold well below the gap and above the vibrations, and the polarisability is by Clausius and Mossotti's relation. A single permittivity is a mean over directions, and the single index and the reflectance follow from the mean electronic permittivity. The principal indices are listed lowest first, and the birefringence is their spread.", "Tensors have x along a and y in the plane of a and b, and a Born tensor is that of the atom at its site's listed position, with a row for each direction of the field.", "The listed frequencies are harmonic, at Γ and transverse, with each degenerate set given once. Stability away from Γ wasn't calculated.", "The static permittivity is for a cell that keeps its shape, so it leaves out any part from a piezoelectric strain.", "The values leave out spin–orbit coupling.", "The remaining notes are on the crystal's structure and ground state.", "The gap in r²SCAN is typically 20 to 30% too narrow, by our tests."], "caution": "Some of these results are doubtful; see the notes after them.", "structure": {"cell": {"a": 4.945, "b": 5.969, "c": 6.921}, "sites": [["Hg", "4a", 0.2463, 0.0039, 0.1386], ["O", "4a", 0.0361, 0.9023, 0.3891], ["H", "4a", 0.1397, 0.4893, 0.1081], ["F", "4a", 0.0957, 0.392, 0.6109]], "relaxed_in": "r²SCAN", "starting_structure": "a measured one from the Crystallography Open Database"}, "values": {"static_permittivity": 8.75, "electronic_permittivity": 3.43, "ionic_permittivity": 5.32, "refractive_index": 1.85, "principal_refractive_indices": [1.781, 1.807, 1.96], "birefringence": 0.18, "reflectance_below_the_gap": 0.089, "electronic_polarisability_Å3_per_formula_unit": 5.45, "static_permittivity_tensor": [[10.1, 0, 0], [0, 7.89, 0], [0, 0, 8.23]], "electronic_permittivity_tensor": [[3.26, 0, 0], [0, 3.17, 0], [0, 0, 3.84]], "born_charges_e": [{"site": "Hg", "mean": 2.24, "tensor": [[2.04, -0.16, -0.04], [0.02, 1.93, -0.07], [-0.43, -0.18, 2.74]]}, {"site": "O", "mean": -1.49, "tensor": [[-1.72, 0.19, -0.07], [-0.17, -1.1, 0.02], [-0.01, 0.03, -1.64]]}, {"site": "H", "mean": 0.7, "tensor": [[1.52, 0.79, -0.01], [0.41, 0.53, 0], [-0.01, 0.02, 0.07]]}, {"site": "F", "mean": -1.45, "tensor": [[-1.85, 0.01, -0.01], [0.17, -1.35, 0.03], [-0.02, 0.02, -1.17]]}], "infrared_active_frequencies_cm-1": [45, 56, 59, 70, 128, 129, 136, 143, 147, 157, 159, 175, 199, 204, 215, 293, 295, 301, 425, 435, 440, 480, 487, 507, 1067, 1073, 1086, 1215, 1223, 1223, 2810, 2811, 2815], "permittivity_that_each_adds": [0.03, 0.01, 0.01, 0.1, 0.01, 0.11, 0.42, 0.24, 0.1, 0.76, 0.93, 1.37, 0.05, 0.2, 0.15, 0.01, 0.0, 0.37, 0.0, 0.0, 0.01, 0.0, 0.06, 0.21, 0.01, 0.0, 0.02, 0.01, 0.0, 0.0, 0.02, 0.0, 0.12], "other_optical_frequencies_cm-1": [28, 55, 58, 133, 161, 203, 214, 417, 513, 1066, 1208, 2803], "highest_polar_longitudinal_frequency_cm-1": 2970}, "ground_state": {"method": "r²SCAN", "program": "dft", "energy_above_hull_meV_per_atom": 0, "magnetic_order": "none"}, "notes_on_the_results": {"notes": ["Of the 5.32 that the ions add to the mean permittivity, 1.37 comes from the vibration at 175 cm⁻¹ (kinetic energy 73% F, 16% O and 11% Hg), 0.93 from that at 159 cm⁻¹ (71% F, 18% Hg and 10% O) and 0.76 from that at 157 cm⁻¹ (84% F). The lowest vibration that adds 0.1 or more is at 70 cm⁻¹ (96% Hg), and adds 0.10. The polar vibrations' mean frequency, weighted by what each adds and taken over inverse squares, is 165 cm⁻¹. That leaves out those under 70 cm⁻¹, which together add only 0.05.", "The lowest optical vibration's kinetic energy is 87% Hg, and the highest one's 93% H.", "A proton lies in a short hydrogen bond, which harmonic vibrations describe poorly."], "on_the_method": {"known_error": "In our tests against measurements, in r²SCAN, electronic permittivities of main-group and closed-shell compounds were typically 4% too high (65 crystals), and static ones under 20 were 4% off (85, mostly measured at room temperature), but no tested crystal was molecular or hydrogen-bonded."}}, "run_times": {"this_property": ["r²SCAN DFPT Γ-point phonons, permittivity and Born charges with their ground state (16 atoms, 72 k-points, further k-points of its own for the field's response): 1.9 min on 16 vCPUs (Intel Xeon)."]}}